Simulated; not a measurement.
{"step": "CH2CHO* → CHCHO* + H*", "face": "Cu(111)", "about": "Part of a network of reactions for the thermal atomic layer deposition of Cu on itself. The slab was cut from the crystal at rev-vdW-DF2's lattice (a = 3.608 Å), and is 6.2 Å thick, with its lowest 50% of atoms held. In rev-vdW-DF2's tests of this slab with Cl, CO and an adatom, a finer k-mesh than the energies' moved an energy of adsorption by up to 0.02 eV (1.4%), a wider cell (where the site was the same) by 0.03 eV (2.2%), and more held layers by 0.04 eV (3.0%), where the percentages are of those energies' mean size.", "method": "Plane-wave PAW DFT in our DFT code. rev-vdW-DF2 made the structures and vibrations, from starts that learned potentials proposed, and r²SCAN+rVV10, optB88-vdW and RPBE are single points on those structures. optB88-vdW is close kin to rev-vdW-DF2, so their agreement shows little, and RPBE has no dispersion, so it binds large fragments too weakly. A star marks what is adsorbed. Each fragment is alone in its cell on a clean face, where a film that grows is crowded and rough. Energies are electronic, with no zero-point energy unless they say so. The slab is Cu64, with its lowest 32 atoms held, in a cell of 0.90 nm² by 22.5 Å, with a dipole correction. Its k-mesh is 2×2 shifted for structures and 4×4 shifted for energies, which are extrapolated from a Gaussian smearing of 0.2 eV. Each energy had a search for lower electronic states. rev-vdW-DF2's also tested for a magnet, and the other methods have spin only where it found one. Wavenumbers are with the slab held still, so by the reduced mass the stretch of a bond to one of its atoms is too low, by up to about half where that atom is much the lighter. Reactants and products are each at their lowest found, and apart, from runs that aren't among those timed here. Atoms count as bonded within 1.22 times the sum of their covalent radii plus 0.1 Å, and hollows of different stacking aren't told apart.", "search": "The learned potential PET-MAD began 18 scans and 40 guesses with the bonds half made, and refined the lowest, which it also tried at 24 other places. Another learned potential climbed from 32 copies of the lowest tops. DFT tried 2 of the lowest paths, and a lower one may exist. Moves between sites and conformers are taken to be faster than the step. One calculator jumped between all these structures, which is the likely cause of any warning on its trajectory's energy.", "known_errors": ["Against 15 barriers of small molecules on Ru, Rh, Ir and NiAl, derived from measurements (three are those of functionals that match molecular beams, one of them RPBE), the mean absolute error was 0.41 eV (46% of the mean size) in rev-vdW-DF2, 0.50 (55%) in r²SCAN+rVV10, 0.35 (39%) in optB88-vdW and 0.16 (18%) in RPBE. On average rev-vdW-DF2 put the 7 from the gas 0.56 eV (77%) too low, the 5 splittings on the surface 0.29 eV (31%) too low and the 3 recombinations 0.28 eV (22%) too high. In rev-vdW-DF2, 29 differences between them of over 0.2 eV (0.87 on average) were 58% off, and 86% had the right sign. So rev-vdW-DF2 missed our pass mark (0.2 eV and 25%, with differences under 50% off and 85% right in sign). RPBE met it. Trends between faces are barely tested. No measured case had a halogen, a precursor or a large ligand, or was on Mo or a silicide.", "A random 162 steps were searched again on PET-MAD alone, about three times as hard and from another seed. In rev-vdW-DF2 its top was over 0.1 eV lower (about 14% of a typical barrier) in 24, and that much higher in 11. Only 10 of the lower ones were converged saddles that lead to the products, and those were at most 0.5 eV lower.", "As a test of the program alone, VASP made r²SCAN+rVV10 single points on the same structures for 1099 steps of smaller fragments without spin. Its barriers differed from our DFT code's by a mean 0.004 eV (0.6% of their mean size), and by at most 0.03."], "outcome": "The top is a saddle that was converged on DFT's forces, with a negative curvature along its mode. DFT relaxations from its two sides gave the structures before and after it. Those could stop at 0.05 eV/Å, so either may be a shelf and no true minimum.", "top_above_the_reactants_eV": {"rev-vdW-DF2": 1.11, "r²SCAN+rVV10": 1.07, "optB88-vdW": 1.2, "RPBE": 1.21, "range": "0.14 eV, 12% of their mean size (0.13 eV without RPBE)"}, "reaction_energy_eV": {"rev-vdW-DF2": 0.39, "r²SCAN+rVV10": 0.32, "optB88-vdW": 0.45, "RPBE": 0.37, "range": "0.13 eV, 34% of their mean size (0.13 eV without RPBE)", "signs": "agree"}, "rates": {"about": "By transition-state theory, at kT/h over the highest in free energy of the top and the two sides, with no tunnelling, diffusion or count of equivalent paths. Where two fragments meet, a constant is per site, and is to be multiplied by both coverages. The adsorbate's atoms vibrate harmonically on a rigid slab, with imaginary modes and those under 50 cm⁻¹ raised to that, which understates the entropy of what is loosely bound.", "°C": [200, 300, 400], "forward": {"rev-vdW-DF2_zero_point_change_to_the_top_eV": -0.18, "rev-vdW-DF2_prefactor_over_the_top_at_300_°C_per_s": "3.9e+12", "log10_rate_constant_per_s": {"rev-vdW-DF2": [2.5, 4.3, 5.6], "r²SCAN+rVV10": [3.0, 4.7, 5.9], "optB88-vdW": [1.6, 3.6, 5.0], "RPBE": [1.5, 3.5, 4.9], "range": [1.5, 1.2, 1.0], "range_without_RPBE": [1.4, 1.1, 0.9]}}, "backward": {"rev-vdW-DF2_zero_point_change_to_the_top_eV": -0.04, "rev-vdW-DF2_prefactor_over_the_top_at_300_°C_per_s": "7.6e+12", "log10_rate_constant_per_s": {"rev-vdW-DF2": [5.5, 6.9, 7.8], "r²SCAN+rVV10": [5.2, 6.6, 7.6], "optB88-vdW": [5.2, 6.6, 7.6], "RPBE": [4.3, 5.8, 6.9], "range": [1.2, 1.1, 0.9], "range_without_RPBE": [0.3, 0.3, 0.2]}}}, "in_rev-vdW-DF2": {"apart": {"CH2CHO*": "C to 1 Cu (×2); O to 2 Cu", "CHCHO*": "C to 3 Cu; O to 1 Cu", "H*": "H to 3 Cu"}, "along_the_path": {"before": {"eV_against_the_top_on_the_structures_mesh": -1.16, "parting_C1–H2_Å": 1.1, "bonded": "C to 1 Cu (×2); O to 2 Cu"}, "top": {"eV_against_the_top_on_the_structures_mesh": 0.0, "parting_C1–H2_Å": 1.76, "bonded": "C to 2 Cu; H to 1 Cu; O to 2 Cu"}, "after": {"eV_against_the_top_on_the_structures_mesh": -0.4, "parting_C1–H2_Å": 2.65, "bonded": "C to 3 Cu; H to 3 Cu; C to 1 Cu; O to 2 Cu"}}, "at_the_top": {"bonds_to_the_slab_Å": {"C1–Cu(s)": [2.02, 2.13], "H2–Cu(s)": [1.6], "O6–Cu(s)": [2.05, 2.15]}, "own_bonds_Å": {"C1–H3": 1.1, "C1–C4": 1.39, "C4–H5": 1.1, "C4–O6": 1.31}, "bader_charge_e": -0.8, "bader_charges_e": {"C1": -0.34, "H2": -0.08, "H3": 0.05, "C4": 0.63, "H5": 0.06, "O6": -1.12}, "work_function_eV": {"clean": 5.02, "with_it": 4.62}, "d_band_centre_of_the_bonded_atoms_when_clean_eV": -2.44, "largest_move_of_a_slab_atom_Å": 0.15, "wavenumbers_cm-1": "997i 108 130 213 244 336 400 494 675 787 865 1008 1198 1238 1387 1430 2960 3030", "structure_Å": "C1 0.00 0.00 1.71; H2 -1.61 0.47 1.18; H3 0.61 0.62 2.37; C4 -0.31 -1.27 2.19; H5 0.20 -1.65 3.09; O6 -1.21 -2.07 1.67; Cu(s) 0.80 -1.09 0.06; Cu(s) -0.59 1.06 0.09; Cu(s) -2.01 -1.18 0.00; Cu(s) -0.61 -3.37 0.06"}}, "run_times": ["a search for a fragment's poses with the learned potential PET-MAD (70 atoms): 406 s on 16 vCPUs (AMD EPYC).", "a search for a step's saddles with the learned potential PET-MAD (70 atoms): 533 s on 16 vCPUs (AMD EPYC).", "rev-vdW-DF2 search for a saddle and its ends in our DFT code, with the learned potential PET-MAD choosing the steps (70 atoms): 511 s on 16 vCPUs (Intel Xeon).", "rev-vdW-DF2 relaxation of a slab in our DFT code (64 atoms): 33 s on 16 vCPUs (AMD EPYC).", "rev-vdW-DF2 single point on a slab in our DFT code, with a search for lower electronic states, 3 runs (64 to 70 atoms): 61 to 568 s each on 16 vCPUs (AMD EPYC, Intel Xeon).", "r²SCAN+rVV10 single point on a slab in our DFT code, with a search for lower electronic states, 2 runs (64 to 70 atoms): 156 to 185 s each on 16 vCPUs (AMD EPYC).", "optB88-vdW single point on a slab in our DFT code, with a search for lower electronic states, 2 runs (64 to 70 atoms): 51 to 60 s each on 16 vCPUs (AMD EPYC).", "RPBE single point on a slab in our DFT code, with a search for lower electronic states, 2 runs (64 to 70 atoms): 42 to 70 s each on 16 vCPUs (AMD EPYC, Intel Xeon).", "searches for saddles and their ends with a learned potential, and not DFT (70 atoms): 15 s on one shared H100.", "rev-vdW-DF2 force constants of an adsorbate by finite differences in our DFT code (70 atoms): 1,009 s on 16 vCPUs (Intel Xeon)."]}